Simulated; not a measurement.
{"formula": "RhAg2Zn3", "space_group": "Cmmm", "property": "relaxed structure and formation energy", "method": {"name": "r²SCAN", "program": "dft", "known_error": "On alloys and other crystals with few anions or none in our tests, it missed measured formation enthalpies by 0.05 eV per atom and volumes by 1.5% on average. Its competing phases and elements may have used any of our builds. Put on one zero, their energies agreed within 0.13 meV per atom in nine of ten, but about one magnetic run in fifty ended in another state."}, "notes": ["The hull is built from a list of measured and predicted phases of these elements, in the same method. Most of those were relaxed by a learned potential and then loosely by DFT, which in a few left the potential's cell as it was.", "In our tests the cohesive energies of 22 transition metals missed by 0.4 eV per atom on average, and a compound carries its elements' errors in proportion.", "The states at the Fermi level are averaged over about 0.1 eV.", "A label such as Ag1 counts that element's sites, in the structure's order.", "The formation energy is relative to fcc Rh, fcc Ag and hcp Zn.", "Our list of phases has no other structure of this formula, so none was compared."], "values": {"formation_energy_eV_per_atom": -0.19, "energy_above_hull_meV_per_atom": 67, "cohesive_energy_eV_per_atom": 2.79, "band_gap_eV": 0.0, "states_at_fermi_level_per_eV_per_atom": 0.27, "unenhanced_sommerfeld_coefficient_mJ_per_K2_per_mol_of_atoms": 0.64, "density_g_per_cm3": 9.63, "volume_Å3_per_atom": 14.79, "magnetic_order": "none", "dimensions_of_bonding": 3, "is_polar": false, "nearest_neighbours_Å": {"Rh–Zn": 2.59, "Ag–Zn": 2.65}, "neighbours": {"Rh": "8 Zn (2 at 2.59 and 6 at 2.61 Å), 2 Ag at 2.86 Å and 2 Rh at 2.98 Å [cuboctahedron]", "Ag1": "8 Zn (4 at 2.65 and 4 at 2.68 Å) and 4 Rh at 2.86 Å [cuboctahedron]", "Ag2": "8 Zn (4 at 2.75 and 4 at 2.86 Å) and 4 Ag at 2.88 Å [cuboctahedron]", "Ag3": "8 Zn (2 at 2.74, 2 at 2.75 and 4 at 2.80 Å) and 4 Ag (2 at 2.88 and 2 at 2.93 Å) [cuboctahedron]", "Zn1": "2 Rh at 2.61 Å, 6 Ag (2 at 2.65, 2 at 2.74 and 2 at 2.75 Å) and 4 Zn at 2.96 Å", "Zn2": "3 Rh (1 at 2.59 and 2 at 2.61 Å), 5 Ag at 2.68 to 2.86 Å and 4 Zn (2 at 2.78 and 2 at 2.96 Å)"}, "lowest_mixture_of_other_formulas": [{"formula": "RhZn3", "space_group": "I4/mmm", "share_of_atoms": 0.667, "formation_energy_eV_per_atom": -0.386, "structure_is_from": "Alexandria"}, {"formula": "Ag", "share_of_atoms": 0.333}], "energy_above_that_mixture_meV_per_atom": 67}, "structure": {"cell": {"a": 4.093, "b": 12.304, "c": 7.047}, "sites": [["Rh", "4i", 0, 0.3378, 0], ["Ag", "2a", 0, 0, 0], ["Ag", "2d", 0, 0, 0.5], ["Ag", "4j", 0, 0.3353, 0.5], ["Zn", "4l", 0, 0.5, 0.2389], ["Zn", "8n", 0, 0.1736, 0.2299]], "relaxed_in": "r²SCAN", "before_relaxation": {"source": "a calculated one from the Alexandria database", "space_group": "Cmmm", "cell": {"a": 4.141, "b": 12.456, "c": 7.157}, "sites": [["Rh", "4i", 0, 0.3381, 0], ["Ag", "2a", 0, 0, 0], ["Ag", "2d", 0, 0, 0.5], ["Ag", "4j", 0, 0.3354, 0.5], ["Zn", "4l", 0, 0.5, 0.2391], ["Zn", "8n", 0, 0.1738, 0.2296]]}}, "notes_on_the_results": {"notes": ["DFT reaches this structure both by itself and after a learned potential has taken the relaxation's first steps. No distortion of lower symmetry was looked for, except any that an order of spins or orbitals brings, so the crystal may be unstable against one.", "No lower state came from starting with parallel or opposed spins."]}, "run_times": {"relaxation_and_ground_state": ["The learned potential PET-MAD, first guess at the structure, which DFT may not use (12 atoms): 10 s on 4 vCPUs (AMD EPYC).", "r²SCAN single point, 8 runs (12 atoms): from 9 s (48 k-points, spin-polarised) to 56 s (480 k-points) on 4 vCPUs, summing to 3.4 min.", "r²SCAN single point, 4 runs (24 atoms, 96 k-points, spin-polarised, light settings): 10 to 19 s each on 16 vCPUs (AMD EPYC), summing to 58 s.", "r²SCAN relaxation, 3 runs (12 atoms): from 9 s (216 k-points, 6 steps) to 14 s (192 k-points, 7 steps) on 16 vCPUs (AMD EPYC), summing to 33 s.", "r²SCAN relaxation (12 atoms, 96 k-points, 7 steps): 34 s on 4 vCPUs (Intel Xeon).", "r²SCAN single point with band energies (12 atoms, 240 k-points, bands at 208 k-points): 15 s on 16 vCPUs (AMD EPYC).", "Together these used 45 vCPU-minutes."]}}